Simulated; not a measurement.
{"formula": "SrTe", "space_group": "Fm-3m", "property": "Seebeck coefficient against doping and temperature", "of": {"carriers": "electrons"}, "method": {"name": "Boltzmann equation at a constant relaxation time, on HSE06's bands with spin–orbit coupling, as our own script fitted them to its levels and r²SCAN's", "program": "The DFT code and BoltzTraP2 26.3.1"}, "notes": ["BoltzTraP2 interpolated the bands from 98 k-points that symmetry leaves distinct, and misses further points near the edges by about 1 meV.", "Each mass is that of one parabolic band with as many electrons and the same conductivity or Seebeck coefficient.", "While one sign of carrier conducts, the coefficient depends on how the relaxation time changes with energy, and not on its length. The second set of values has scattering in proportion to the density of states, which in doped crystals missed measurements by more, nearly always falling short, and sometimes had the wrong sign.", "The highest power factor is sought among the dopings of 10¹⁷ to 10²¹ per cm³ that give the coefficient the carriers' own sign, and leave the Fermi level within 0.5 eV of the gap.", "Doping only moves the Fermi level in the static crystal's bands, which is crude at 10²¹ per cm³. Phonon drag and polarons are left out, and whether the crystal can be so doped or so heated isn't calculated.", "The remaining notes are on the crystal's structure and ground state.", "The gap in r²SCAN+rVV10 is typically 20 to 30% too narrow, by our tests.", "With spin–orbit coupling a gap in r²SCAN+rVV10 is usually too narrow, so it needn't be nearer the real one than the gap without."], "caution": "Some of these results are doubtful; see the notes after them.", "structure": {"cell": {"a": 6.666}, "sites": [["Sr", "4a", 0, 0, 0], ["Te", "4b", 0.5, 0.5, 0.5]], "relaxed_in": "r²SCAN+rVV10", "starting_structure": "a calculated one from the Materials Project"}, "values": {"net_doping_per_cm3": [1e+18, 1e+19, 1e+20, 1e+21], "seebeck_coefficient_microvolt_per_K": {"300 K": [-477, -282, -112, -27], "600 K": [-567, -370, -183, -54], "900 K": [-621, -423, -231, -79]}, "seebeck_coefficient_with_scattering_by_density_of_states_microvolt_per_K": {"300 K": [-428, -235, -80, -15], "600 K": [-519, -322, -142, -31], "900 K": [-571, -374, -185, -47]}, "conductivity_over_relaxation_time_1e18_per_ohm_m_s": {"300 K": [0.081, 0.8, 7.9, 70], "600 K": [0.078, 0.78, 7.7, 70], "900 K": [0.076, 0.76, 7.5, 69]}, "fermi_level_above_the_conduction_band_bottom_eV": {"300 K": [-0.08, -0.02, 0.08, 0.39], "600 K": [-0.21, -0.09, 0.06, 0.38], "900 K": [-0.37, -0.19, 0.01, 0.37]}, "conductivity_mass_in_electron_masses": {"300 K": [0.35, 0.35, 0.36, 0.4], "600 K": [0.36, 0.36, 0.37, 0.4], "900 K": [0.37, 0.37, 0.37, 0.41]}, "seebeck_mass_in_electron_masses": {"300 K": [0.88, 0.88, 0.89, 0.91], "600 K": [0.89, 0.89, 0.89, 0.91], "900 K": [0.89, 0.89, 0.9, 0.92]}, "highest_power_factor_over_relaxation_time_1e10_W_per_m_K2_s": {"300 K": 9.9, "600 K": 27, "900 K": 49}, "doping_at_that_power_factor_per_cm3": {"300 K": 7e+19, "600 K": 2e+20, "900 K": 4e+20}, "seebeck_coefficient_at_that_power_factor_microvolt_per_K": {"300 K": -133, "600 K": -135, "900 K": -135}, "gap_of_these_bands_eV": 2.15}, "ground_state": {"method": "r²SCAN+rVV10", "program": "dft", "energy_above_hull_meV_per_atom": 0, "magnetic_order": "none"}, "notes_on_the_results": {"notes": ["The bands are r²SCAN's, corrected by a fit to HSE06's own levels at 56 k-points. Near the edges the fit misses a point that is left out of it by about 1 meV, on average.", "The bands have a gap of 2.15 eV, against a gap of 1.85 eV in r²SCAN with spin–orbit coupling.", "Within 0.3 eV of their bottom, the conduction bands have minima at X (3 valleys). Valleys with a barrier of under 15 meV between them count as one."], "on_the_method": {"known_error": "In our only tests with gaps over 1 eV in r²SCAN, on three oxides and TiCoSb, whose gaps reach 2.2 eV, it fell short of all 14 measured coefficients, typically by a third."}}, "run_times": {"this_property": ["r²SCAN single point, 2 runs (2 atoms): 5 s (8×8×8 k-mesh) and 6 s (5×5×5 k-mesh) on 4 vCPUs (AMD EPYC).", "r²SCAN single point with band energies, 3 runs (2 atoms, 5×5×5 k-mesh): from 4 s (bands at 6 k-points) to 6 s (bands at 12 k-points) on 4 vCPUs (AMD EPYC), summing to 16 s.", "r²SCAN+SOC single point with band energies, 5 runs (2 atoms, 5×5×5 k-mesh): from 5 s (bands at 5 k-points) to 10 s (bands at 60 k-points) on 4 vCPUs (AMD EPYC), summing to 37 s.", "Gaussian-process model of a hybrid's correction to the bands, 3 runs: 1 to 2 s each on 4 vCPUs (AMD EPYC), summing to 4 s.", "HSE06+SOC single point with band energies, 2 runs (2 atoms, 4×4×4 k-mesh, light settings): 20 s (bands at 20 k-points) and 23 s (bands at 28 k-points) on 16 vCPUs (AMD EPYC).", "BoltzTraP2, band interpolation and Boltzmann transport (2 atoms, 4 bands, 98 irreducible k-points): 6 s on 4 vCPUs (AMD EPYC).", "BoltzTraP2, band interpolation and search for valleys (2 atoms, 4 bands, 98 irreducible k-points): 3 s on 4 vCPUs (AMD EPYC).", "Together these used 17 vCPU-minutes."]}}